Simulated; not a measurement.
{"material": "amorphous AlN", "defect": "interstitial Na", "method": "These results are calculated by density functional theory, in the hybrid HSE06 unless a key names another functional. The film is modelled by 6 periodic cells, with no surface, which were chosen from 12 for a low energy and a wide gap. First the learned potential PET-MAD-S 1.6 quenched them from the melt at about 100 K/ps, with springs to keep hot anions from pairing. r²SCAN then aged each by keeping whichever of over 100 local disturbances lowered it, and r²SCAN+rVV10 relaxed it to zero stress. Plain r²SCAN then relaxed its atoms once more. Each site is a random hollow of a cell. The film only relaxes about the defect, and isn't melted or annealed with it, so an impurity that was there during growth may be bonded otherwise. The search can move the defect by a bond or more, and to another place at each charge. Our plane-wave PAW DFT code relaxed each charge at fixed volume and spin, first in r²SCAN (500 eV) from distorted starts and from the neighbouring charges' structures, and then in HSE06 (450 eV) from the best of those, at the k-point (¼, ¼, ¼), with Γ too for the band edges. Spin–orbit coupling and zero-point motion are left out. Charged cells have Kumagai and Oba's correction, and vertical levels that of Gake et al., both in our own code, with the film's dielectric constants from perturbation theory in r²SCAN, at Γ in one to three of its cells.", "known_error": "In our tests, mostly on vacancies, H and main-group guests in oxides and nitrides, a site's thermodynamic level in HSE06 moved by 0.05 eV in VASP at the same structures (root mean square), by 0.2 in a cell four times as large, and by 0.2 with 60% more starts, which moved a mean of six sites by 0.1. Most hardly moved, and a few by 1 eV or more. Those starts moved HSE06's vertical levels by 0.4 eV, and formation energies in both HSE06 and r²SCAN by 0.2, apart from two sites in Si₃N₄. Where we compared them, HSE06's gaps of such cells lay from about 1.5 eV under measured ones (SiO₂ and AlN) to about 1 over (Nb₂O₅), so whether a level near an edge is in a real film's gap isn't settled.", "check_against_measurements": "We found no measured level of an identified defect in an amorphous nitride. In HSE06, eleven vertical levels in amorphous oxides were 0.9 eV from measured absorption, photoemission and detrapping energies (root mean square), which misses our bar of 0.6, though an absorption also has the attraction that these leave out. The error in a change was 1.2 eV, against 2.1 for predicting none. HSE06's thermodynamic levels in two silicate glasses failed against redox potentials in melts: under 80% of pairs were in order, and changes were worse than predicting none. A melt compensates each charge and these cells don't, and the errors follow the defect's charge, by about 1 eV for each unit.", "definitions": "A level is the Fermi level at which two relaxed charges are equal in energy, whatever barrier lies between them. A vertical level keeps the atoms of its first charge, and has no attraction between electron and hole. Each method's edges are its own highest filled and lowest empty levels of the same cell with nothing added. They can be tail states, and they and the film's own traps can lie on the miscoordinated atoms that a fast quench leaves. U is the level at which a charge gains an electron less that at which it loses one. It is given only at sites where every carrier is on or beside the defect, and the spin on the Na changes in both steps with no bond between anions made or broken, so its mean needn't be the difference of the mean levels. A carrier counts as spread if under about half of it lies in a sphere of 15 atoms' volume. So small a cell can't hold a shallow, hydrogen-like state. A state with no unpaired electron is spin-restricted. Each method has its own state of each charge, which is the lowest that it found, except that one with a spread carrier has to be 0.7 eV lower to count, and one with a carrier trapped elsewhere 0.5 eV. Charges that weren't tried can be lower, as the film itself can trap further carriers. A bond is any contact within 0.45 Å of the covalent radii's sum that no third atom bridges at over 80°. Formation energies have the Fermi level at the method's own valence edge, and exchange atoms with bcc Na. They leave out what the glass itself gained, where undoing the defect shows a gain. If the Na held all the change, its formal valence would be the charge. An atom's spin or share is that in its Voronoi cell.", "charges_tried": ["+1", "0"], "site": "6 of 6", "place_angstrom": [4.63, 9.53, 0.76], "the_host_cells_atoms_by_number_of_bonds_in_r2scan": {"Al": {"4": 51, "5": 3}, "N": {"3": 1, "4": 49, "5": 4}}, "structure_before_relaxing_made_from_the_r2scan_host": {"lattice_angstrom": [[10.345, -0.01, -0.03], [-0.01, 10.449, 0.136], [-0.03, 0.136, 10.866]], "positions_angstrom": {"Al1": [2.64, 5.75, 8.43], "Al2": [3.62, 6.28, 2.15], "Al3": [2.04, 7.48, 6.22], "Al4": [5.3, 8.12, 1.53], "Al5": [7.94, 7.96, 10.66], "Al6": [5.84, 3.14, 5.08], "Al7": [6.92, 2.48, 2.46], "Al8": [7.65, 4.36, 9.12], "Al9": [6.53, 1.86, 7.75], "Al10": [9.34, 6.82, 5.36], "Al11": [10.36, 9.59, 3.05], "Al12": [4.44, 0.67, 1.73], "Al13": [5.62, 0.11, 3.79], "Al14": [2.45, 4.37, 10.92], "Al15": [2.85, 9.92, 7.93], "Al16": [1.67, 7.42, 3.79], "Al17": [7.8, 7.5, 7.73], "Al18": [8.33, 1.03, 4.96], "Al19": [0.64, 2.03, 5.98], "Al20": [1.8, 2.66, 8.92], "Al21": [5.23, 5.73, 10.55], "Al22": [6.14, 2.59, 10.86], "Al23": [9.36, 6.73, 2.47], "Al24": [0.4, 8.05, 8.86], "Al25": [0.54, 1.56, 3.34], "Al26": [3.15, 2.39, 3.88], "Al27": [5.68, 9.65, 6.61], "Al28": [4.69, 4.04, 8.49], "Al29": [10.06, 10.11, 10.99], "Al30": [8.53, 9.84, 7.49], "Al31": [0.27, 9.4, 5.95], "Al32": [2.78, 9.32, 10.89], "Al33": [9.11, 4.09, 4.35], "Al34": [3.48, 5.15, 5.01], "Al35": [10.17, 5.59, 10.41], "Al36": [7.68, 0.61, 10.3], "Al37": [5.56, 6.44, 7.21], "Al38": [9.65, 2.34, 0.02], "Al39": [3.6, 1.76, 6.74], "Al40": [4.8, 7.65, 4.52], "Al41": [7.97, 4.5, 6.61], "Al42": [4.19, 0.7, 9.64], "Al43": [6.62, 5.7, 3.8], "Al44": [1.18, 4.6, 2.5], "Al45": [5.08, 8.02, 9.23], "Al46": [2.92, 10.09, 4.82], "Al47": [0.63, 4.9, 7.14], "Al48": [1.4, 7.38, 0.96], "Al49": [4.95, 3.97, 2.18], "Al50": [7.71, 8.61, 4.57], "Al51": [1.81, 1.55, 1.06], "Al52": [8.36, 4.76, 1.29], "Al53": [7.67, 10.29, 2.05], "Al54": [9.46, 1.95, 8.0], "N55": [5.98, 4.13, 9.87], "N56": [0.46, 7.91, 2.46], "N57": [3.27, 7.87, 1.24], "N58": [9.7, 2.33, 4.52], "N59": [6.03, 7.5, 10.78], "N60": [3.22, 0.49, 0.4], "N61": [3.07, 8.22, 4.76], "N62": [5.84, 9.87, 2.08], "N63": [0.7, 6.13, 8.79], "N64": [7.28, 4.28, 4.94], "N65": [0.55, 7.65, 5.19], "N66": [1.05, 10.38, 4.45], "N67": [7.84, 1.72, 0.98], "N68": [8.13, 6.94, 3.87], "N69": [2.37, 2.3, 5.52], "N70": [3.87, 0.68, 3.49], "N71": [0.99, 8.83, 10.5], "N72": [4.44, 6.21, 8.76], "N73": [2.98, 4.07, 9.14], "N74": [9.6, 5.1, 5.93], "N75": [1.31, 5.5, 0.75], "N76": [8.6, 8.37, 6.25], "N77": [0.31, 0.53, 1.61], "N78": [4.03, 4.94, 0.94], "N79": [1.45, 8.81, 7.45], "N80": [6.04, 1.22, 9.56], "N81": [8.82, 8.44, 8.93], "N82": [5.07, 6.1, 5.5], "N83": [7.96, 3.04, 7.82], "N84": [8.89, 6.48, 0.65], "N85": [5.23, 2.29, 1.53], "N86": [1.81, 2.74, 2.59], "N87": [3.94, 10.38, 6.47], "N88": [1.17, 2.86, 10.68], "N89": [6.04, 8.19, 7.69], "N90": [8.58, 10.01, 3.69], "N91": [6.69, 1.64, 4.13], "N92": [2.9, 1.29, 8.42], "N93": [3.86, 9.33, 9.39], "N94": [2.34, 5.64, 6.58], "N95": [5.27, 6.83, 2.89], "N96": [7.3, 5.74, 7.82], "N97": [5.13, 2.9, 6.97], "N98": [8.31, 9.46, 0.56], "N99": [9.69, 4.82, 2.73], "N100": [4.41, 3.75, 4.01], "N101": [9.81, 0.56, 6.61], "N102": [7.1, 0.41, 6.77], "N103": [9.38, 1.06, 9.64], "N104": [6.82, 4.38, 2.23], "N105": [5.96, 9.05, 4.88], "N106": [8.92, 4.17, 10.49], "N107": [0.53, 3.06, 7.61], "N108": [2.39, 5.72, 3.46], "Na109": [4.63, 9.53, 0.76]}}, "gap_in_hse06_ev": 3.47, "gap_in_r2scan_ev": 2.75, "levels": [{"charges": "+1/0", "above_valence_edge_in_hse06_ev": 3.12, "below_conduction_edge_in_hse06_ev": 0.35, "above_valence_edge_in_r2scan_ev": 2.52, "notes_on_hse06": ["Here the spin changes on the atoms beside the Na, and hardly on the Na itself."]}], "vertical_levels": [{"from_charge": "0", "to_charge": "+1", "above_valence_edge_in_hse06_ev": 0.75, "below_conduction_edge_in_hse06_ev": 2.72}], "states_in_hse06": [{"charge": "+1", "unpaired_electrons": 0, "lowest_of_the_charges_tried_at_fermi_levels": "below 3.12 eV", "formation_energy_in_r2scan_ev": 0.07, "correction_included_in_hse06_ev": 0.28, "bonds_of_the_added_Na": "N at 2.24, N at 2.27, N at 2.37, N at 2.57, N at 2.59, N at 2.65, N at 2.75 Å", "unpaired_electrons_tried_in_either_method": [0], "starts": {"HSE06": 1, "r²SCAN": 8}, "largest_force_ev_per_angstrom": 0.01, "relaxed_positions_of_atoms_that_moved_over_0.15_angstrom": {"Al18": [8.48, 1.04, 4.82], "Al36": [7.78, 0.83, 10.41], "Al45": [4.89, 7.84, 9.19], "N80": [6.02, 1.31, 9.68], "N102": [6.96, 0.28, 7.12], "Na109": [6.48, 9.49, -1.57]}}, {"charge": "0", "unpaired_electrons": 1, "carriers": "on or beside the defect", "lowest_of_the_charges_tried_at_fermi_levels": "above 3.12 eV", "formation_energy_in_r2scan_ev": 2.59, "bonds_of_the_added_Na": "N at 2.38, N at 2.39, N at 2.40, N at 2.42, Al at 2.47, N at 2.68 Å", "atoms_with_most_spin": [{"atom": "Al36", "spin": 0.41, "from_the_added_atom_angstrom": 2.5, "bonds": "N at 1.80, N at 1.87, N at 1.94, Na at 2.47 Å"}], "unpaired_electrons_tried_in_either_method": [1], "starts": {"HSE06": 1, "r²SCAN": 17}, "largest_force_ev_per_angstrom": 0.009, "relaxed_positions_of_atoms_that_moved_over_0.15_angstrom": {"Al28": [4.78, 3.47, 8.68], "Al29": [10.24, 10.12, 11.08], "Al36": [8.11, 0.71, 10.23], "Al38": [9.81, 2.46, 0.02], "Al42": [3.84, 0.89, 9.6], "N72": [4.35, 6.37, 8.82], "N80": [5.46, 1.71, 9.37], "N92": [2.65, 1.28, 8.29], "N103": [9.78, 1.14, 9.7], "Na109": [5.95, 9.86, -0.38]}}]}